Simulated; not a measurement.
{"formula": "CaCu2O4", "space_group": "I4_1/a", "property": "vacancy", "of": {"defect": "O vacancy", "charge": 0}, "method": {"name": "r²SCAN supercell, relaxed in a fixed cell", "program": "dft", "known_error": "In 25 pure metals the vacancy's energy was 0.3 eV from the measured one on average and up to 1.1 eV off, and O's in twelve oxides 0.8 eV and up to 1.9; no alloy or metallic compound was checked, and of magnetic compounds only two oxides, whose O vacancies were 0.3 and 0.9 eV too high."}, "notes": ["Those differ slightly, which adds to the error of any difference between the runs, and can by itself fail a check.", "It is in a supercell of 84 atoms that repeats every 10.2 Å.", "In the compound the chemical potential of O is at most its element's, and wherever it is lower, the vacancy costs less by as much.", "Only the neutral defect was calculated, though in a crystal with a gap a charged one may cost less.", "The remaining notes are on the crystal's structure and ground state.", "In our tests on oxides and fluorides of Cu or Ag that is beyond divalent, the gap in r²SCAN was typically 45 to 65% narrower than HSE06's, which may itself be too wide."], "caution": "The crystal's structure or ground state is in some doubt; see the notes after the results.", "structure": {"origin_choice": 2, "cell": {"a": 5.706, "c": 9.391}, "sites": [["Ca", "4a", 0, 0.25, 0.125], ["Cu", "8d", 0, 0, 0.5], ["O", "16f", 0.1423, 0.0246, 0.3257]], "relaxed_in": "r²SCAN", "starting_structure": "a calculated one from the Materials Project"}, "values": {"formation_energy_with_its_atom_put_in_its_element_eV": 2.07, "element_as": "O₂ molecules", "change_of_net_moment_muB": null}, "ground_state": {"method": "r²SCAN", "program": "dft", "energy_above_hull_meV_per_atom": 0, "magnetic_order": "none"}, "notes_on_the_results": {"notes": ["Relaxing moves the nearest atoms: 2 Cu by 0.06 Å outwards on average. The distances that shorten by 0.4 Å or more, to under 3.6 Å, are 1 Cu–O from 2.82 to 2.16 Å and 1 O–O from 3.53 to 3.07 Å.", "It has a moment of 2.00 μB. A state with another net moment lies within 0.03 eV of this one, so its moment is unsure. The crystal's gap in r²SCAN is 0.97 eV, and the vacancy leaves 1.0 electrons in it, about 0.3 eV above the valence band, and 1.0 electrons in it, about 0.6 eV above the valence band. Further filled levels lie up to about 0.2 eV above the valence band.", "A learned potential (PET-OMat) gave DFT its first guess, and found no other low minimum by pushing the atoms around this vacancy. A single point with spin on the lowest form without it kept its moment, but lay higher, so that form was also relaxed with spin. As its net moment died, it was relaxed again with that held at first. That gave the lowest form. Such a search can miss a still lower form. Also relaxed: the same site from its first guess, 0.21 eV higher (its largest move is O's 0.29 Å and its highest filled level lies about 0.5 eV above the valence band). That comparison is only on the relaxation's coarser k-points.", "The remaining notes are on the crystal's structure and ground state.", "Learned potentials relaxed some other structures of this formula and put them higher, and DFT didn't calculate them, so one may still be lower."]}, "run_times": {"this_property": ["The learned potential PET-OMat, relaxations of a supercell with a vacancy (83 atoms, 1 defect position): 50 s on 16 vCPUs (Intel Xeon).", "r²SCAN relaxation in a fixed cell (83 atoms, 12 k-points, 7 steps): 74 s on 16 vCPUs (AMD EPYC).", "r²SCAN single point, 3 runs (83 atoms, 12 k-points): from 41 s to 65 s (spin-polarised) on 16 vCPUs (AMD EPYC), summing to 2.8 min.", "r²SCAN single point, 2 runs (14 atoms): 18 s (72 k-points) and 32 s (288 k-points) on 4 vCPUs (AMD EPYC).", "r²SCAN relaxation in a fixed cell (83 atoms, 12 k-points, spin-polarised, 2 steps): 11 min on 16 vCPUs (Intel Xeon).", "r²SCAN relaxation in a fixed cell, 3 runs (12 k-points): from 2.2 min (84 atoms, 5 steps) to 13 min (83 atoms, spin-polarised, 2 steps) on 16 vCPUs (Intel Xeon), summing to 21 min.", "r²SCAN single point, 4 runs (83 atoms, 12 k-points, spin-polarised): 4.3 to 12 min each on 4 vCPUs (Intel Xeon), summing to 35 min.", "r²SCAN single point (83 atoms, 48 k-points, spin-polarised): 4.9 min on 16 vCPUs (Intel Xeon).", "Together these used 14 vCPU-hours.", "Its runs, timed or not, include those on the perfect crystal, but not any shared ones behind its element's energy."]}}